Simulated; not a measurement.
{"formula": "NbP", "space_group": "I4_1md", "property": "phonon spectrum", "method": {"name": "harmonic phonons by finite displacements in r²SCAN", "program": "The DFT code for the forces and phonopy 4.13 for the interpolation, with our own scripts for the force constants and sums", "known_error": "In our tests on crystals that r²SCAN makes metals without moments, the entropy at 298 K was typically 2% from the measured one and at worst 13% too low (13 crystals), the highest optical frequency at Γ, without any longitudinal shift, typically 4% and at worst 14% (14), and the zone's boundary wasn't tested."}, "notes": ["The force constants are from frozen waves at 4 distinct wavevectors, on a superlattice that is at least 6 Å across.", "The electrons are smeared by 0.15 eV, which weakens any anomaly that comes from the Fermi surface.", "On a superlattice under 10 Å across the displacements may be off by 5% or more, since it has few of the long waves on which they rest.", "The sums over the modes are given whether or not the crystal survives to each temperature, and leave out anharmonicity, thermal expansion and the electrons' part.", "The k-points can move a metal's low modes far: in our tests a denser mesh raised one by half in one metal, and made a large imaginary one real in another.", "An instability that the Fermi surface causes between the calculated wavevectors could be missed, as could a weak one to a uniform strain.", "The Debye temperature is that of a Debye spectrum with the same mean frequency, and can lie far from the usual one, which rests on the sound waves.", "The dispersion's lines are in the reciprocal axes of the conventional cell, and run from Γ up to the wave that doubles the primitive cell. A point with * is interpolated, which is least sure for the lowest branches, and can make a real mode imaginary. On a superlattice under 10 Å across, a low mode with * can be off by half or more, as one was in our test of HfVGe.", "Wavevectors q are in the reciprocal axes of the conventional cell."], "caution": "Some of these results are doubtful; see the notes after them.", "values": {"has_imaginary_modes": false, "highest_frequency_cm-1": 414, "optical_frequencies_at_gamma_cm-1": [185, 185, 255, 322, 322, 350, 350, 373, 390], "frequencies_at_zone_boundary_cm-1": {"q = (0, 0, 1)": [97, 97, 152, 152, 177, 177, 327, 327, 360, 360, 378, 378], "q = (1/2, 0, 1/2)": [166, 188, 204, 214, 226, 242, 286, 333, 354, 359, 369, 414], "q = (1/2, 1/2, 0)": [178, 178, 198, 198, 225, 225, 341, 341, 364, 364, 394, 394]}, "dispersion_cm-1": {"(ζ, 0, 0)": {"ζ = 0": [0, 0, 0, 185, 185, 255, 322, 322, 350, 350, 373, 390], "ζ = 1/4*": [108, 131, 166, 196, 211, 232, 311, 329, 354, 355, 377, 392], "ζ = 1/2*": [168, 184, 208, 215, 225, 241, 286, 333, 355, 360, 368, 414], "ζ = 3/4*": [141, 148, 161, 188, 204, 223, 313, 337, 357, 360, 371, 388], "ζ = 1": [97, 97, 152, 152, 177, 177, 327, 327, 360, 360, 378, 378]}, "(ζ, ζ, 0)": {"ζ = 0": [0, 0, 0, 185, 185, 255, 322, 322, 350, 350, 373, 390], "ζ = 1/8*": [76, 89, 127, 192, 201, 243, 322, 322, 349, 362, 373, 387], "ζ = 1/4*": [146, 152, 200, 213, 215, 220, 318, 332, 344, 367, 379, 395], "ζ = 3/8*": [179, 180, 194, 213, 217, 225, 324, 351, 355, 360, 385, 400], "ζ = 1/2": [178, 178, 198, 198, 225, 225, 341, 341, 364, 364, 394, 394]}, "(0, 0, ζ)": {"ζ = 0": [0, 0, 0, 185, 185, 255, 322, 322, 350, 350, 373, 390], "ζ = 1/4*": [31, 31, 48, 182, 182, 250, 323, 323, 352, 352, 373, 389], "ζ = 1/2*": [60, 60, 95, 172, 172, 234, 325, 325, 355, 355, 374, 386], "ζ = 3/4*": [85, 85, 138, 160, 160, 210, 326, 326, 358, 358, 375, 382], "ζ = 1": [97, 97, 152, 152, 177, 177, 327, 327, 360, 360, 378, 378]}}, "density_of_states": {"bin_width_cm-1": 25, "percent_of_modes": [0, 0, 0, 1, 2, 3, 7, 14, 16, 6, 0, 1, 6, 11, 19, 9, 3]}, "mean_frequency_cm-1": 273, "mean_frequency_by_element_cm-1": {"Nb": 213, "P": 333}, "debye_temperature_of_the_mean_frequency_K": 524, "widest_gap_cm-1": 31, "branch_groups": [{"branches": 6, "range_cm-1": [0, 255], "kinetic_energy_percent": {"Nb": 87, "P": 13}}, {"branches": 6, "range_cm-1": [286, 414], "kinetic_energy_percent": {"P": 87, "Nb": 13}}], "zero_point_energy_meV_per_atom": 50.8, "vibrational_free_energy_meV_per_atom": {"50 K": 51, "100 K": 50, "200 K": 40, "298 K": 22, "600 K": -73, "1000 K": -256}, "vibrational_entropy_J_per_K_mol_atoms": {"50 K": 0.6, "100 K": 4.1, "200 K": 13.6, "298 K": 21.5, "600 K": 37.6, "1000 K": 50.0}, "isochoric_heat_capacity_J_per_K_mol_atoms": {"50 K": 2.0, "100 K": 9.0, "200 K": 18.1, "298 K": 21.4, "600 K": 24.0, "1000 K": 24.6}, "isochoric_specific_heat_at_298_K_J_per_g_K": 0.346, "mean_on_site_force_constant_N_per_m": {"Nb": 272, "P": 211}, "rms_displacement_along_one_axis_at_298_K_Å": {"Nb": 0.05, "P": 0.058}, "rms_displacement_along_one_axis_at_0_K_Å": {"Nb": 0.031, "P": 0.042}, "rms_displacement_by_axis_at_298_K_Å": {"Nb": {"c": 0.052, "perpendicular to c": 0.05}, "P": {"c": 0.06, "perpendicular to c": 0.058}}}, "measured": ["Measured: highest zone-centre phonon 391 cm⁻¹ (single crystal, Raman at room temperature).", "Measured: highest zone-centre phonon 389.2 cm⁻¹ (non-centrosymmetric body-centred tetragonal (NbAs type), single crystal, 300 K, polarized micro-Raman)."], "structure": {"cell": {"a": 3.34, "c": 11.448}, "sites": [["Nb", "4a", 0, 0, 0], ["P", "4a", 0, 0, 0.4171]], "relaxed_in": "r²SCAN", "starting_structure": "a calculated one from the Materials Project"}, "ground_state": {"method": "r²SCAN", "program": "dft", "energy_above_hull_meV_per_atom": 0, "magnetic_order": "none"}, "notes_on_the_results": {"notes": ["The zone's boundary is listed only where a wave doubles the cell. The softest mode there has 77% of its kinetic energy on Nb and 23% on P, and moves the atoms mostly perpendicular to c.", "It's calculated as a metal, without LO–TO splitting, so if the real crystal has a gap, the top of each band of modes may be too low.", "The remaining notes are on the crystal's structure and ground state.", "The ground state's bands, in r²SCAN, touch or overlap only slightly, and that functional can close a real gap."]}, "run_times": {"this_property": ["r²SCAN single point (4 atoms, 2,304 k-points): 10 s on 4 vCPUs (AMD EPYC).", "r²SCAN single point, 17 runs: from 10 s (4 atoms, 2,304 k-points) to 47 s (8 atoms, 1,152 k-points) on 16 vCPUs, summing to 8.2 min.", "phonopy, phonon spectrum and thermal properties from given force constants (4 atoms): 1 s on 4 vCPUs (Intel Xeon).", "phonopy, phonon density of states from given force constants (4 atoms): 1 s on 4 vCPUs (Intel Xeon).", "phonopy, phonon dispersion from given force constants (4 atoms): 1 s on 4 vCPUs (Intel Xeon).", "Together these used 2.2 vCPU-hours."]}}